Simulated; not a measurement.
{"formula": "Ti2AlN", "space_group": "R3m", "property": "vacancy", "of": {"defect": "Al vacancy", "charge": 0}, "method": {"name": "r²SCAN supercell, relaxed in a fixed cell", "program": "dft", "known_error": "In 25 pure metals the vacancy's energy was 0.3 eV from the measured one on average and up to 1.1 eV off; no alloy or metallic compound was checked, and of magnetic compounds only two oxides, whose O vacancies were 0.3 and 0.9 eV too high."}, "notes": ["It is in a supercell of 64 atoms that repeats every 9.7 Å.", "In the compound the chemical potential of Al is at most its element's, and wherever it is lower, the vacancy costs less by as much."], "caution": "Some of these results are doubtful; see the notes after them.", "values": {"formation_energy_with_its_atom_put_in_its_element_eV": 3.19, "the_same_with_no_atom_moved_eV": 3.27, "element_as": "fcc Al (space group Fm-3m)", "change_of_net_moment_muB": null}, "structure": {"cell": {"a": 2.968, "c": 20.575}, "sites": [["Ti", "3a", 0, 0, 0], ["Ti", "3a", 0, 0, 0.2196], ["Al", "3a", 0, 0, 0.4425], ["N", "3a", 0, 0, 0.6105]], "relaxed_in": "r²SCAN", "starting_structure": "a calculated one from the Alexandria database"}, "ground_state": {"method": "r²SCAN", "program": "dft", "energy_above_hull_meV_per_atom": 25, "magnetic_order": "none"}, "notes_on_the_results": {"notes": ["Relaxing moves the nearest atoms: 6 Ti by 0.02 Å outwards; 6 Al by 0.03 Å inwards.", "A learned potential (PET-OMat) gave DFT its first guess, and found no other low minimum by pushing the atoms around this vacancy.", "It came out with a moment of 0.7 μB, which isn't settled, since r²SCAN gives false moments to some non-magnetic metals.", "The remaining notes are on the crystal's structure and ground state.", "The crystal lies 25 meV per atom above another structure of this formula, one from the Materials Project in space group P6_3/mmc."]}, "run_times": {"this_property": ["The learned potential PET-OMat, relaxations of a supercell with a vacancy (63 atoms, 1 defect position): 34 s on 16 vCPUs (Intel Xeon).", "r²SCAN relaxation in a fixed cell, 3 runs (3×3×3 k-mesh): from 30 s (63 atoms, 4 steps) to 66 s (63 atoms, spin-polarised, 4 steps) on 16 vCPUs (AMD EPYC), summing to 2.3 min.", "r²SCAN single point, 5 runs: from 18 s (4 atoms, 2,800 k-points) to 2.7 min (63 atoms, 175 k-points, spin-polarised) on 16 vCPUs (AMD EPYC), summing to 5.8 min.", "r²SCAN single point (4 atoms, 432 k-points): 6 s on 4 vCPUs (AMD EPYC).", "Together these used 2.3 vCPU-hours.", "Its runs, timed or not, include those on the perfect crystal, but not any shared ones behind its element's energy."]}}